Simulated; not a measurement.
{"formula": "Cs2SO4", "space_group": "Pnma", "property": "the optical frequencies, with the atoms that move in each", "method": {"name": "lattice dynamics at Γ, starting from the crystal as relaxed in r²SCAN0", "program": "our DFT code", "run_in": "r²SCAN0", "as_run": ["Our DFT code calculated the vibrations at Γ by perturbation theory in r²SCAN0, for the relaxed crystal. The force constants come from a coarser k-mesh than usual, and are corrected by the change that r²SCAN shows between the two."], "in_general": "The harmonic frequencies at the zone centre of the primitive cell are calculated in the ground state's own method and magnetic order, for a metal or an insulator. They leave out the longitudinal shift, anharmonicity and the rest of the zone, so they can't show that a crystal is stable. Against 15 or more crystals' measurements, r²SCAN's and HSE06's highest frequency was typically 2 or 3% off, more if soft. Our DFT code gives the force constants, or VASP the forces on displaced atoms, from which our own scripts take them. The scripts impose the crystal's symmetry and the acoustic sum rule, and find the modes."}, "notes": ["Our DFT code calculated the vibrations at Γ by perturbation theory in r²SCAN0, for the relaxed crystal. The force constants come from a coarser k-mesh than usual, and are corrected by the change that r²SCAN shows between the two."], "structure": {"cell": {"a": 8.239, "b": 6.236, "c": 10.926}, "sites": [["Cs", "4c", 0.0117, 0.25, 0.199], ["Cs", "4c", 0.3257, 0.25, 0.9088], ["S", "4c", 0.2593, 0.25, 0.5828], ["O", "4c", 0.2034, 0.25, 0.4545], ["O", "4c", 0.4373, 0.25, 0.5878], ["O", "8d", 0.196, 0.0573, 0.6444]], "relaxed_in": "r²SCAN0", "starting_structure": "a measured one from the Crystallography Open Database"}, "values": {"lowest_optical_vibration_at_Γ_in_cm⁻¹": 39, "highest_vibration_at_Γ_without_the_longitudinal_shift_in_cm⁻¹": 1188}, "notes_on_the_results": {"notes": ["Optical vibrations at Γ in cm⁻¹, each with the element that has the largest share of its kinetic energy: 39 (79% Cs), 44 (87% Cs), 48 (76% Cs), 49 (94% Cs), 50 (99% Cs), 50 (90% Cs), 54 (93% Cs), 57 (79% Cs), 57 (99% Cs), 58 (98% Cs), 58 (98% Cs), 59 (77% Cs), 60 (87% Cs), 62 (99% Cs), 63 (95% Cs), 68 (93% Cs), 69 (93% Cs), 70 (94% Cs), 72 (88% Cs), 80 (83% Cs), 83 (87% Cs), 85 (72% O), 86 (72% O), 97 (63% O), 99 (73% O), 99 (72% O), 102 (64% O), 103 (77% O), 105 (58% O), 107 (50% O), 108 (60% O), 110 (90% O), 110 (84% O), 110 (92% O), 112 (96% O), 117 (89% O), 118 (62% O), 119 (76% O), 120 (82% O), 120 (72% O), 122 (81% O), 125 (85% O), 127 (69% O), 128 (89% O), 138 (66% O), 453 (100% O), 456 (100% O), 457 (100% O), 459 (100% O), 459 (100% O), 460 (100% O), 461 (100% O), 461 (100% O), 626 (77% O), 627 (78% O), 629 (77% O), 629 (77% O), 629 (79% O), 630 (77% O), 631 (78% O), 632 (78% O), 633 (78% O), 635 (79% O), 635 (80% O), 642 (80% O), 1019 (100% O), 1020 (100% O), 1020 (100% O), 1020 (100% O), 1133 (55% O), 1139 (55% O), 1140 (55% O), 1140 (55% O), 1140 (55% O), 1142 (55% O), 1143 (54% O), 1155 (55% O), 1167 (55% O), 1171 (54% O), 1187 (55% O), 1188 (54% O). In a polar crystal these are the transverse frequencies.", "Each element's frequency in cm⁻¹, if one of its atoms moved in every primitive cell, all in step, with the other atoms held, as a root mean square over sites and directions: Cs 67, S 833 and O 622. The root mean square of all the frequencies at Γ, with the three acoustic ones as zero, is 567 cm⁻¹."]}, "run_times": {"this_calculation": ["Our DFT code, r²SCAN0 DFPT Γ-point phonons with their ground state (28 atoms, 8 k-points): 27 min on 32 vCPUs (Intel Xeon).", "Our DFT code, r²SCAN DFPT Γ-point phonons with their ground state, 2 runs (28 atoms): 2.4 min (8 k-points) and 4.5 min (24 k-points) on 16 vCPUs (AMD EPYC).", "Together these used 16 vCPU-hours."]}}